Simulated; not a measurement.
{"series": "the step X–H → bare X + H in a nearby bond (X is the site's own atom), at the dangling bonds in a stack of Al₂O₃ on Ga-terminated GaAs(001)", "what_changes": "the site", "about": "These values are gathered from the members' own records, and the series may have further members that aren't given here. A pair of members is compared in the methods that have both. The methods disagree on it if two put it in opposite orders, each by more than any stated margin, and it's otherwise too close to tell if one is within that margin. Signs are counted likewise. A percentage is null where the mean size is within the margin. Agreement between methods doesn't show that they're right.", "quantities": [{"quantity": "the barrier from the start, in eV", "methods_and_checks": ["Plane-wave PAW DFT, with waves that fade out about a cutoff of 510 eV and end at 561, the one k-point (¼, ¼, ¼) and 0.01 eV of Gaussian smearing. A learned potential proposed each route, and r²SCAN and HSE06 each relaxed its ends and its elastic band, unless a member's note says otherwise. The other hybrids are single points on HSE06's path, and the other functionals on r²SCAN's. Each member has its own lowest route, so the partner atoms can differ, as well as what the series changes. A route has a start and an end. Each is this route's own local minimum, with the reactants or the products side by side, and their lowest form can lie well under it. Against 10 measured activation energies of H₂'s reaction with dangling bonds and of the H's loss, with zero-point terms, HSE06 was 0.35 eV off on average (16% of their size). That missed our marks, but beat predicting no change between like cases. The others' mean misses were: HISS 0.36 eV (17%), r²SCAN 0.39 eV (18%). At the Si and Ge of a channel, its barriers counted from H₂ in the gas were on average 0.33 eV too low (21%), and its energies to free an H atom 0.48 eV too high (18%). Some of the measured barriers count from H₂ dissolved in the oxide, which could move that first error by 0.1 eV (6%) either way. Those are all in Si, SiGe, SiC or SiO₂, and no other material's, passivant's or step's energy was checked."], "members": [{"member": "a dangling bond on Ga, backed by two As and one O, at H115, 0.8 Å into the GaAs from interface 1, the upper cation-terminated (001) face of GaAs under Al₂O₃", "note": "In HSE06 and r²SCAN H258 ends on As92 alone, and not midway in a bond. In HSE06 and r²SCAN the top still has the end's bonds unstretched. They change between other images, where a top of their own wasn't climbed, and could be higher. In HSE06 the path passes a well of at least 0.26 eV, so it is more than one step, and only one of its tops was climbed.", "HSE06": 2.14, "HISS": 2.3, "r²SCAN": 2.15, "RPBE": 1.97}, {"member": "a dangling bond on Ga, backed by two As and one O, at H121, 0.5 Å into the GaAs from interface 2, the lower cation-terminated (001) face of GaAs under Al₂O₃", "HSE06": 2.53, "HISS": 2.82, "r²SCAN": 2.5, "RPBE": 2.18}], "agreement": {"margin": 0.05, "all methods": {"on_each_member's_sign": {"agree": 2, "disagree": 0}, "on_each_pair's_order": {"agree": 1, "disagree": 0}}, "HISS against HSE06": {"on_each_member's_sign": {"agree": 2, "disagree": 0}, "on_each_pair's_order": {"agree": 1, "disagree": 0}, "mean_difference": 0.225, "mean_absolute_difference_as_percent_of_the_mean_size": 9.6, "mean_absolute_difference_in_changes_between_members_as_percent_of_their_mean_size": 33.3}, "r²SCAN against HSE06": {"on_each_member's_sign": {"agree": 2, "disagree": 0}, "on_each_pair's_order": {"agree": 1, "disagree": 0}, "mean_difference": -0.01, "mean_absolute_difference_as_percent_of_the_mean_size": 0.9, "mean_absolute_difference_in_changes_between_members_as_percent_of_their_mean_size": 10.3}, "RPBE against HSE06": {"on_each_member's_sign": {"agree": 2, "disagree": 0}, "on_each_pair's_order": {"agree": 1, "disagree": 0}, "mean_difference": -0.26, "mean_absolute_difference_as_percent_of_the_mean_size": 11.1, "mean_absolute_difference_in_changes_between_members_as_percent_of_their_mean_size": 46.2}}}, {"quantity": "the reverse barrier, in eV", "methods_and_checks": ["Plane-wave PAW DFT, with waves that fade out about a cutoff of 510 eV and end at 561, the one k-point (¼, ¼, ¼) and 0.01 eV of Gaussian smearing. A learned potential proposed each route, and r²SCAN and HSE06 each relaxed its ends and its elastic band, unless a member's note says otherwise. The other hybrids are single points on HSE06's path, and the other functionals on r²SCAN's. Each member has its own lowest route, so the partner atoms can differ, as well as what the series changes. A route has a start and an end. Each is this route's own local minimum, with the reactants or the products side by side, and their lowest form can lie well under it. Against 10 measured activation energies of H₂'s reaction with dangling bonds and of the H's loss, with zero-point terms, HSE06 was 0.35 eV off on average (16% of their size). That missed our marks, but beat predicting no change between like cases. The others' mean misses were: HISS 0.36 eV (17%), r²SCAN 0.39 eV (18%). At the Si and Ge of a channel, its barriers counted from H₂ in the gas were on average 0.33 eV too low (21%), and its energies to free an H atom 0.48 eV too high (18%). Some of the measured barriers count from H₂ dissolved in the oxide, which could move that first error by 0.1 eV (6%) either way. Those are all in Si, SiGe, SiC or SiO₂, and no other material's, passivant's or step's energy was checked."], "members": [{"member": "a dangling bond on Ga, backed by two As and one O, at H115, 0.8 Å into the GaAs from interface 1, the upper cation-terminated (001) face of GaAs under Al₂O₃", "note": "In HSE06 and r²SCAN H258 ends on As92 alone, and not midway in a bond. In HSE06 and r²SCAN the top still has the end's bonds unstretched. They change between other images, where a top of their own wasn't climbed, and could be higher. In HSE06 the path passes a well of at least 0.26 eV, so it is more than one step, and only one of its tops was climbed.", "HSE06": 0.68, "HISS": 0.72, "r²SCAN": 0.69, "RPBE": 0.64}, {"member": "a dangling bond on Ga, backed by two As and one O, at H121, 0.5 Å into the GaAs from interface 2, the lower cation-terminated (001) face of GaAs under Al₂O₃", "HSE06": 0.22, "HISS": 0.27, "r²SCAN": 0.24, "RPBE": 0.19}], "agreement": {"margin": 0.05, "all methods": {"on_each_member's_sign": {"agree": 2, "disagree": 0}, "on_each_pair's_order": {"agree": 1, "disagree": 0}}, "HISS against HSE06": {"on_each_member's_sign": {"agree": 2, "disagree": 0}, "on_each_pair's_order": {"agree": 1, "disagree": 0}, "mean_difference": 0.045, "mean_absolute_difference_as_percent_of_the_mean_size": 10.0, "mean_absolute_difference_in_changes_between_members_as_percent_of_their_mean_size": 2.2}, "r²SCAN against HSE06": {"on_each_member's_sign": {"agree": 2, "disagree": 0}, "on_each_pair's_order": {"agree": 1, "disagree": 0}, "mean_difference": 0.015, "mean_absolute_difference_as_percent_of_the_mean_size": 3.3, "mean_absolute_difference_in_changes_between_members_as_percent_of_their_mean_size": 2.2}, "RPBE against HSE06": {"on_each_member's_sign": {"agree": 2, "disagree": 0}, "on_each_pair's_order": {"agree": 1, "disagree": 0}, "mean_difference": -0.035, "mean_absolute_difference_as_percent_of_the_mean_size": 7.8, "mean_absolute_difference_in_changes_between_members_as_percent_of_their_mean_size": 2.2}}}, {"quantity": "the reaction energy, in eV", "methods_and_checks": ["Plane-wave PAW DFT, with waves that fade out about a cutoff of 510 eV and end at 561, the one k-point (¼, ¼, ¼) and 0.01 eV of Gaussian smearing. A learned potential proposed each route, and r²SCAN and HSE06 each relaxed its ends and its elastic band, unless a member's note says otherwise. The other hybrids are single points on HSE06's path, and the other functionals on r²SCAN's. Each member has its own lowest route, so the partner atoms can differ, as well as what the series changes. A route has a start and an end. Each is this route's own local minimum, with the reactants or the products side by side, and their lowest form can lie well under it. Against 10 measured activation energies of H₂'s reaction with dangling bonds and of the H's loss, with zero-point terms, HSE06 was 0.35 eV off on average (16% of their size). That missed our marks, but beat predicting no change between like cases. The others' mean misses were: HISS 0.36 eV (17%), r²SCAN 0.39 eV (18%). At the Si and Ge of a channel, its barriers counted from H₂ in the gas were on average 0.33 eV too low (21%), and its energies to free an H atom 0.48 eV too high (18%). Some of the measured barriers count from H₂ dissolved in the oxide, which could move that first error by 0.1 eV (6%) either way. Those are all in Si, SiGe, SiC or SiO₂, and no other material's, passivant's or step's energy was checked."], "members": [{"member": "a dangling bond on Ga, backed by two As and one O, at H115, 0.8 Å into the GaAs from interface 1, the upper cation-terminated (001) face of GaAs under Al₂O₃", "note": "In HSE06 and r²SCAN H258 ends on As92 alone, and not midway in a bond. In HSE06 and r²SCAN the top still has the end's bonds unstretched. They change between other images, where a top of their own wasn't climbed, and could be higher. In HSE06 the path passes a well of at least 0.26 eV, so it is more than one step, and only one of its tops was climbed.", "HSE06": 1.46, "HISS": 1.58, "r²SCAN": 1.46, "RPBE": 1.33}, {"member": "a dangling bond on Ga, backed by two As and one O, at H121, 0.5 Å into the GaAs from interface 2, the lower cation-terminated (001) face of GaAs under Al₂O₃", "HSE06": 2.31, "HISS": 2.55, "r²SCAN": 2.26, "RPBE": 1.98}], "agreement": {"margin": 0.05, "all methods": {"on_each_member's_sign": {"agree": 2, "disagree": 0}, "on_each_pair's_order": {"agree": 1, "disagree": 0}}, "HISS against HSE06": {"on_each_member's_sign": {"agree": 2, "disagree": 0}, "on_each_pair's_order": {"agree": 1, "disagree": 0}, "mean_difference": 0.18, "mean_absolute_difference_as_percent_of_the_mean_size": 9.5, "mean_absolute_difference_in_changes_between_members_as_percent_of_their_mean_size": 14.1}, "r²SCAN against HSE06": {"on_each_member's_sign": {"agree": 2, "disagree": 0}, "on_each_pair's_order": {"agree": 1, "disagree": 0}, "mean_difference": -0.025, "mean_absolute_difference_as_percent_of_the_mean_size": 1.3, "mean_absolute_difference_in_changes_between_members_as_percent_of_their_mean_size": 5.9}, "RPBE against HSE06": {"on_each_member's_sign": {"agree": 2, "disagree": 0}, "on_each_pair's_order": {"agree": 1, "disagree": 0}, "mean_difference": -0.23, "mean_absolute_difference_as_percent_of_the_mean_size": 12.2, "mean_absolute_difference_in_changes_between_members_as_percent_of_their_mean_size": 23.5}}}, {"quantity": "the top's height over the separated reactants, with the site neutral, any molecule in the gas and any carrier at the band edge of GaAs, in eV", "methods_and_checks": ["Plane-wave PAW DFT, with waves that fade out about a cutoff of 510 eV and end at 561, the one k-point (¼, ¼, ¼) and 0.01 eV of Gaussian smearing. A learned potential proposed each route, and r²SCAN and HSE06 each relaxed its ends and its elastic band, unless a member's note says otherwise. The other hybrids are single points on HSE06's path, and the other functionals on r²SCAN's. Each member has its own lowest route, so the partner atoms can differ, as well as what the series changes. A route has a start and an end. Each is this route's own local minimum, with the reactants or the products side by side, and their lowest form can lie well under it. Against 10 measured activation energies of H₂'s reaction with dangling bonds and of the H's loss, with zero-point terms, HSE06 was 0.35 eV off on average (16% of their size). That missed our marks, but beat predicting no change between like cases. The others' mean misses were: HISS 0.36 eV (17%), r²SCAN 0.39 eV (18%). At the Si and Ge of a channel, its barriers counted from H₂ in the gas were on average 0.33 eV too low (21%), and its energies to free an H atom 0.48 eV too high (18%). Some of the measured barriers count from H₂ dissolved in the oxide, which could move that first error by 0.1 eV (6%) either way. Those are all in Si, SiGe, SiC or SiO₂, and no other material's, passivant's or step's energy was checked."], "members": [{"member": "a dangling bond on Ga, backed by two As and one O, at H115, 0.8 Å into the GaAs from interface 1, the upper cation-terminated (001) face of GaAs under Al₂O₃", "note": "In HSE06 and r²SCAN H258 ends on As92 alone, and not midway in a bond. In HSE06 and r²SCAN the top still has the end's bonds unstretched. They change between other images, where a top of their own wasn't climbed, and could be higher. In HSE06 the path passes a well of at least 0.26 eV, so it is more than one step, and only one of its tops was climbed.", "HSE06": 2.14, "HISS": 2.3, "r²SCAN": 2.15, "RPBE": 1.97}, {"member": "a dangling bond on Ga, backed by two As and one O, at H121, 0.5 Å into the GaAs from interface 2, the lower cation-terminated (001) face of GaAs under Al₂O₃", "HSE06": 2.53, "HISS": 2.82, "r²SCAN": 2.5, "RPBE": 2.18}], "agreement": {"margin": 0.05, "all methods": {"on_each_member's_sign": {"agree": 2, "disagree": 0}, "on_each_pair's_order": {"agree": 1, "disagree": 0}}, "HISS against HSE06": {"on_each_member's_sign": {"agree": 2, "disagree": 0}, "on_each_pair's_order": {"agree": 1, "disagree": 0}, "mean_difference": 0.225, "mean_absolute_difference_as_percent_of_the_mean_size": 9.6, "mean_absolute_difference_in_changes_between_members_as_percent_of_their_mean_size": 33.3}, "r²SCAN against HSE06": {"on_each_member's_sign": {"agree": 2, "disagree": 0}, "on_each_pair's_order": {"agree": 1, "disagree": 0}, "mean_difference": -0.01, "mean_absolute_difference_as_percent_of_the_mean_size": 0.9, "mean_absolute_difference_in_changes_between_members_as_percent_of_their_mean_size": 10.3}, "RPBE against HSE06": {"on_each_member's_sign": {"agree": 2, "disagree": 0}, "on_each_pair's_order": {"agree": 1, "disagree": 0}, "mean_difference": -0.26, "mean_absolute_difference_as_percent_of_the_mean_size": 11.1, "mean_absolute_difference_in_changes_between_members_as_percent_of_their_mean_size": 46.2}}}]}